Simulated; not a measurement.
{"formula": "W3IrB3", "space_group": "Cmcm", "property": "relaxed structure and formation energy", "method": {"name": "r²SCAN", "program": "our DFT code", "known_error": "On alloys and other crystals with few anions or none in our tests, it missed measured formation enthalpies by 0.05 eV per atom and volumes by 1.5% on average. Its competing phases and elements may have used any of our builds. Put on one zero, their energies agreed within 0.13 meV per atom in nine of ten, but about one magnetic run in fifty ended in another state."}, "notes": ["A learned potential took the relaxation's first steps, and DFT finished it. No distortion of lower symmetry was looked for, except any that an order of spins or orbitals brings, so the crystal may be unstable against one.", "The values with spin–orbit coupling rest on a further run, with no atom moved. All the others leave it out. In our tests on six compounds, our DFT code and VASP differed by 0.01 eV per atom on average in the coupling's effect on the formation energy.", "The hull is built from a list of measured and predicted phases of these elements, in the same method. Most of those were relaxed by a learned potential and then loosely by DFT, which in a few left the potential's cell as it was.", "In our tests the cohesive energies of 22 transition metals missed by 0.4 eV per atom on average, and a compound carries its elements' errors in proportion.", "The states at the Fermi level are averaged over about 0.1 eV.", "A label such as W1 counts that element's sites, in the structure's order.", "The formation energy is relative to bcc W, fcc Ir and α-rhombohedral B.", "Our list of phases has no other structure of this formula, so none was compared."], "values": {"formation_energy_eV_per_atom": -0.323, "energy_above_hull_meV_per_atom": 55, "cohesive_energy_eV_per_atom": 7.41, "band_gap_eV": 0.0, "states_at_fermi_level_per_eV_per_atom": 0.47, "unenhanced_sommerfeld_coefficient_mJ_per_K2_per_mol_of_atoms": 1.11, "density_g_per_cm3": 16.66, "volume_Å3_per_atom": 11.05, "magnetic_order": "none", "formation_energy_with_spin_orbit_eV_per_atom": -0.302, "band_gap_with_spin_orbit_eV": 0.0, "states_at_fermi_level_with_spin_orbit_per_eV_per_atom": 0.43, "dimensions_of_bonding": 3, "is_polar": false, "nearest_neighbours_Å": {"B–B": 1.84, "Ir–B": 2.18, "W–B": 2.3}, "neighbours": {"W1": "7 B (4 at 2.36, 2 at 2.41 and 1 at 2.53 Å), 2 Ir at 2.79 Å and 8 W (4 at 2.88, 2 at 2.89 and 2 at 3.21 Å)", "W2": "6 B (4 at 2.30 to 2.32 and 2 at 2.66 to 2.75 Å), 3 Ir at 2.78 Å and 8 W at 2.88 to 3.21 Å", "Ir": "4 B at 2.18 Å and 8 W (6 at 2.78 and 2 at 2.79 Å)", "B1": "2 B at 1.84 Å (114° apart) and 7 W (4 at 2.30, 2 at 2.41 and 1 at 2.53 Å)", "B2": "1 B at 1.84 Å, 2 Ir at 2.18 Å and 6 W (4 at 2.32 to 2.36 and 2 at 2.66 to 2.75 Å)"}, "shortest_distances_of_other_pairs_Å": {"Ir–Ir": 3.21}, "lowest_mixture_of_other_formulas": [{"formula": "WB", "space_group": "I4_1/amd", "share_of_atoms": 0.738, "formation_energy_eV_per_atom": -0.379, "structure_is_from": "the Materials Project"}, {"formula": "WIr3", "space_group": "P6_3/mmc", "share_of_atoms": 0.143, "formation_energy_eV_per_atom": -0.367, "structure_is_from": "the Materials Project"}, {"formula": "W2Ir3B5", "space_group": "Imm2", "share_of_atoms": 0.119, "formation_energy_eV_per_atom": -0.378, "structure_is_from": "the Materials Project"}], "energy_above_that_mixture_meV_per_atom": 55}, "structure": {"cell": {"a": 3.209, "b": 8.648, "c": 11.154}, "sites": [["W", "4c", 0, 0.0006, 0.25], ["W", "8f", 0, 0.2845, 0.6154], ["Ir", "4a", 0, 0, 0], ["B", "4c", 0, 0.2927, 0.25], ["B", "8f", 0, 0.4085, 0.1119]], "relaxed_in": "r²SCAN", "before_relaxation": {"source": "a guess, made by putting other elements into another crystal's structure, and relaxing or resizing it with learned potentials", "space_group": "Cmcm", "cell": {"a": 3.177, "b": 8.662, "c": 11.26}, "sites": [["W", "4c", 0, 0.0018, 0.25], ["W", "8f", 0, 0.2837, 0.6154], ["Ir", "4a", 0, 0, 0], ["B", "4c", 0, 0.295, 0.25], ["B", "8f", 0, 0.4085, 0.1134]]}}, "notes_on_the_results": {"notes": ["The relaxed crystal is itself among the listed phases, one built by analogy with a form of W₃CoB₃.", "No lower state came from starting with parallel or opposed spins."]}, "run_times": {"relaxation_and_ground_state": ["The learned potential PET-MAD, first guess at the structure, which DFT may not use (14 atoms): 14 s on 4 vCPUs (AMD EPYC).", "Our DFT code, r²SCAN single point, 7 runs (14 atoms): from 9 s (192 k-points, light settings) to 32 s (192 k-points, spin-polarised, light settings) on 4 vCPUs (AMD EPYC), summing to 2.3 min.", "Our DFT code, r²SCAN single point, 4 runs: from 7 s (14 atoms, 576 k-points) to 21 s (28 atoms, 96 k-points, spin-polarised, light settings) on 16 vCPUs (AMD EPYC), summing to 51 s.", "Our DFT code, r²SCAN relaxation, 2 runs (14 atoms): 12 s (288 k-points, 7 steps) and 13 s (576 k-points, 4 steps) on 16 vCPUs (AMD EPYC).", "Our DFT code, r²SCAN single point with band energies (14 atoms, 288 k-points, bands at 238 k-points): 13 s on 16 vCPUs (AMD EPYC).", "Our DFT code, r²SCAN single point with density of states (14 atoms, 180 k-points, 1,440-point k-mesh for the density of states): 11 s on 16 vCPUs (AMD EPYC).", "Our DFT code, r²SCAN+SOC single point with density of states (14 atoms, 180 k-points, 1,440-point k-mesh for the density of states): 37 s on 16 vCPUs (AMD EPYC).", "Together these used 47 vCPU-minutes."]}}